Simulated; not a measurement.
{"formula": "Tl2US3", "space_group": "P2_1/m", "property": "altermagnetism and spin splitting", "method": {"name": "r²SCAN+rVV10", "program": "dft", "known_error": "Its classing of a given order agreed with a second analysis for all 137 antiferromagnets in our tests, so it is as sure as the calculated order and structure."}, "notes": ["These values belong to the calculated collinear order, which may well not be the real one, and another order would have others.", "The values leave out spin–orbit coupling.", "The remaining notes are on the crystal's structure and ground state.", "A partly filled 5f shell has several states in r²SCAN, and a calculation can end in one that is up to 0.1 eV per atom above the lowest, with another gap and another ranking of the magnetic orders.", "The moments on uranium are the spins alone, without the orbital moment, which opposes the spin and is usually as large or larger. The real moments on uranium, and their order, may be quite different, or they may vanish.", "r²SCAN puts the filled 5f levels of uranium too high and the empty ones too low, so the real gap may be much wider than r²SCAN's.", "The ground state's two gaps alone don't show whether spin–orbit coupling has inverted the bands.", "With spin–orbit coupling a gap in r²SCAN+rVV10 is usually too narrow, unless the bands are inverted, so it needn't be nearer the real one than the gap without.", "r²SCAN+rVV10 can choose the wrong magnetic order, or give one to a crystal that really has none."], "values": {"is_altermagnet": false, "largest_spin_moment_within_a_sphere_μB": 1.86}, "structure": {"cell": {"a": 7.893, "b": 4.107, "c": 10.344, "beta": 94.41}, "sites": [["Tl", "2e", 0.0616, 0.25, 0.1637], ["Tl", "2e", 0.759, 0.25, 0.5045], ["U", "2e", 0.4203, 0.25, 0.8318], ["S", "2e", 0.1319, 0.25, 0.6912], ["S", "2e", 0.4538, 0.25, 0.3006], ["S", "2e", 0.6926, 0.25, 0.0146]], "relaxed_in": "r²SCAN+rVV10", "starting_structure": "a calculated one, made by putting other elements into a structure from the Materials Project or the Crystallography Open Database and relaxing it with the learned potential PET-OMat"}, "ground_state": {"method": "r²SCAN+rVV10", "program": "dft", "energy_above_hull_meV_per_atom": 15, "magnetic_order": "antiferromagnetic"}, "notes_on_the_results": {"notes": ["In the calculated order, spins are parallel out to 4.11 Å, and opposed in all of the U–U pairs at 4.15 Å. The real crystal's pattern can be another.", "It isn't an altermagnet, since a translation takes one spin's atoms to the other's, which makes the two spins' bands the same at every k-point. None of the orders that were searched is one."]}}